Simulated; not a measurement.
{"formula": "Bi2Te2S", "space_group": "P2_1/m", "property": "spin–orbit splittings at the band edges", "method": {"name": "r²SCAN with spin–orbit coupling", "program": "dft", "known_error": "In our tests on 11 semiconductors with no atom heavier than tellurium, r²SCAN's split-off energies were typically 5% under the measured ones (in Carrier and Wei, arXiv:cond-mat/0403409), while its gaps are usually too narrow, and its spin splittings have had only one test against measurement (Sakano et al., arXiv:1205.3005)."}, "notes": ["The bands, and so the gap, were made self-consistent with spin–orbit coupling, with no atom moved.", "The crystal has an inversion, which with time reversal keeps every level twofold, so no band's spins are split.", "Coordinates of k are in the reciprocal axes of the conventional cell.", "The remaining notes are on the crystal's structure and ground state.", "The ground state's two gaps alone don't show whether spin–orbit coupling has inverted the bands.", "Without spin–orbit coupling, the gap in r²SCAN+rVV10 of a compound of Pb, Bi or Po can be far wider than the real one, as it is in PbTe and Bi₂Te₃.", "With spin–orbit coupling a gap in r²SCAN+rVV10 is usually too narrow, unless the bands are inverted, so it needn't be nearer the real one than the gap without."], "caution": "Some of these results are doubtful; see the notes after them.", "values": {"r²SCAN_gap_without_the_coupling_eV": 0.42, "r²SCAN_gap_with_the_coupling_eV": 0.09, "valence_top_at": "near k = (0.06, 0, 0.04)", "conduction_bottom_at": "near k = (0.4, 0, 0.23)", "valence_spin_splitting_meV": 0, "valence_spin_splitting_coefficient_α_eV_Å": 0, "conduction_spin_splitting_meV": 0, "conduction_spin_splitting_coefficient_α_eV_Å": 0}, "measured": ["Measured on Bi2Te2S (R-3m): band gap 0.22 eV (polycrystal, from the Seebeck coefficient against temperature)."], "structure": {"cell": {"a": 6.237, "b": 4.355, "c": 12.187, "beta": 101.94}, "sites": [["Bi", "2e", 0.0998, 0.25, 0.1448], ["Bi", "2e", 0.2817, 0.25, 0.5925], ["Te", "2e", 0.6317, 0.25, 0.2312], ["Te", "2e", 0.8039, 0.25, 0.6124], ["S", "2e", 0.7722, 0.25, 0.9571]], "relaxed_in": "r²SCAN+rVV10", "starting_structure": "a calculated one from the Alexandria database"}, "ground_state": {"method": "r²SCAN+rVV10", "program": "dft", "energy_above_hull_meV_per_atom": 95, "magnetic_order": "none"}, "notes_on_the_results": {"notes": ["In so narrow a gap the coupling may have inverted the bands, which this calculation doesn't check.", "Without the coupling, neither edge is a threefold level that lies clear of the other bands, so no split-off energy is given.", "The remaining notes are on the crystal's structure and ground state.", "Started from a learned potential's guess instead, DFT relaxes the crystal into another form, with space group P2_1/m and 34.35 Å³ per atom, which is 41 meV per atom lower.", "The crystal lies 95 meV per atom above another structure of this formula, a measured one (COD 9012420) in space group R-3m."]}, "run_times": {"this_property": ["r²SCAN single point, 2 runs (10 atoms): 9 s (36 k-points) and 19 s (120 k-points) on 4 vCPUs (AMD EPYC).", "r²SCAN single point with band energies, 3 runs (10 atoms, 80 k-points): from 9 s (bands at 53 k-points) to 12 s (bands at 128 k-points) on 16 vCPUs (AMD EPYC), summing to 31 s.", "r²SCAN single point with band energies, 2 runs (10 atoms, 80 k-points, bands at 34 k-points): 17 s each on 4 vCPUs (AMD EPYC).", "r²SCAN+SOC single point with band energies (10 atoms, 50 k-points, with a search for the band edges over many further k-points): 22 s on 16 vCPUs (AMD EPYC).", "Together these used 18 vCPU-minutes."]}}